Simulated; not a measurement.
{"property": "capture of carriers at a defect's level", "host": "wurtzite AlN", "formula": "AlN", "space_group": "P6_3mc", "defect": "C on a site of N next to a vacancy of Al", "symbol": "C_N–v_Al", "level": "(+2/+1)", "method": "Every value is calculated by DFT, and not measured, in our plane-wave PAW DFT code. Each is under its method's name: the screened hybrid HSE06; DD-r²SCAN, which is r²SCAN with a share of 1/ε∞ = 0.236 of unscreened exact exchange; the middle-range hybrid HISS; or plain r²SCAN, whose gap is too narrow. The cell has 160 sites, on r²SCAN's lattice, with one mean-value k-point and smooth cutoffs centred on 480 eV (HSE06 and HISS) and 510 eV (DD-r²SCAN and r²SCAN). Each charge's start came from a search of many sites, shapes and spins in r²SCAN and HSE06, on an earlier build. HSE06 relaxed those starts. To find two states that a downhill path joins, one charge's structure is then given the other charge and relaxed. Each method relaxed both states at those spins, and followed each along the line through the minima, with closed shells kept unpolarised. Lower electronic states were searched for at both minima's structures, and not at the other points. The points take a looser SCF tolerance than the default, which moved a test's energy by under 0.2 meV. Where the carrier leaves its orbital on the defect, the difference of the two curves is extended as a straight line. Levels have Kumagai and Oba's correction (Phys. Rev. B 89, 195205), and count from that method's own band edges. The ions beyond the cell are added, as a second vibration that a point charge displaces, to the relaxation energies, Huang–Rhys factors, light, barriers and cross-sections. Cross-sections follow Alkauskas, Yan and Van de Walle (Phys. Rev. B 90, 075202), on each method's anharmonic curves. All take HSE06's electron–phonon coupling with the bands within 26 meV of the edge, uncorrected for the cell's charge, and a point charge's Sommerfeld factor at HSE06's harmonic mean mass. That analysis is by our own code. There is no spin–orbit coupling, dispersion term, vibrational entropy or narrowing of the gap by vibrations.", "lab_check": {"result": "This kind missed most of the marks that were set before it was compared with measurements. Only its levels passed. The figures are HSE06's, mostly for Si, Ge and GaN, and no gate oxide or silicon nitride was checked.", "levels": "Passed in HSE06 and DD-r²SCAN, and missed in the other two. 55 of 57 were found, and missed by 0.13 eV on average (10% of the gap), and by up to 0.67. DD-r²SCAN's missed by 0.13, HISS's by 0.18 and r²SCAN's by 0.28. Differences within a host missed by 0.14 eV, which is 90% of their mean size, though those over 0.2 eV had the right sign in 93% of pairs. The only three in oxides (Ga₂O₃ and ZnO) were all about 0.4 eV too shallow (34 to 71% of their depth). HSE06's gaps of GaN and AlN are 8% too narrow, and the other hybrids' 5 to 16% too wide. Oxides' gaps may be further off.", "relaxation_energies": "Missed. 20 were too large by 0.17 eV on average (53% of the measured mean), as an offset and not a factor, and the other hybrids' were larger still. In GaN about 0.07 eV of that comes from how the measured ones are defined. Changes within a host were good to 28%, and those over 0.1 eV had the right sign in 96% of pairs. Ten phonon energies were 37% too low, largely as they leave out the ions beyond the cell.", "light": "Missed. All 16 energies were too low, by 0.45 eV on average (17%; DD-r²SCAN's missed by 12% and HISS's by 11%) and by up to 1.3 in ZnO, though changes over 0.2 eV within a host all had the right sign. Ten widths in GaN were within 11% on average, but their order was unreliable.", "cross_sections": "Missed badly. 30 of 44 got a value. The 16 that release under three times their relaxation energy were off by a median factor of 10, and by up to 10⁵. The other 14 were off by a median factor of about 6,000, and by up to 10¹⁰ or more, nearly all too low, as were all 7 at attractive centres.", "barriers": "Missed. The cross-sections' own had a value for only 11, which missed by 0.02 eV on average, or as much as their size. Of the 16 classical barriers on the curves, 8 were under 0.1 eV, and the rest were 0.12 to 2.3 eV. So a high barrier or a small cross-section here doesn't show that the real capture is slow."}, "known_error": "A random sample, of 69 levels of 25 defects, was repeated in HSE06 in a cell about twice as large, at one k-point. In gaps over 2 eV the levels moved by 0.3% of the gap on average, the relaxation energies by 1.5% of their mean and the barriers by 5% of theirs. In narrower gaps those were 1.3%, 7% and 27%, the last mostly in a few cases. Cross-sections typically moved under twofold, but at worst by over 10⁵ (in Ge). By the later, fuller set of those repeats, about one in nine distances between the minima, and one in seven Huang–Rhys factors, moved by 10% or more. Searching 26 crossings in all coordinates changed their barriers by about 20% of their mean, and lowered 5 by over 0.1 eV. In a small cell, VASP's HSE06 repeated 172 sums of the two relaxation energies to 0.3% of their mean in the wider gaps, and to 0.5% in the narrower. In one more it ended in another electronic state, and was 55% higher. A barrier that rests on an extended curve is rough. Searching 61 defects again, with three times the random moves, found a lower state at 7 of their 183 stable charges (4%).", "definitions": "Q is the mass-weighted distance along the straight line from the higher charge's minimum (x = 0) to the lower's (x = 1). A charge's relaxation energy is its energy at the other's structure above its own minimum. Its phonon energy is from the cell's curvature along Q about that minimum, and its Huang–Rhys factor counts the phonons in its relaxation. A barrier on the curves is the least classical energy at which the two states meet, with the carrier at its band's edge. Tunnelling or a crossing off the line can make a real activation energy far lower, and a repulsive centre's field adds to it. Marcus's is (released − λ)²/4λ, for the mean relaxation energy λ, where the two are within twofold. A capture is inverted if it releases more than the final charge's relaxation energy. Light's energies are vertical ones, between the level and that band's edge. They're given where they lie in the gap and both charges keep the carrier on the defect, and don't show that it glows. A width is at half height, for a Gaussian. It takes one vibration along the line for all those in the cell, and so is narrower than they would give wherever soft and stiff ones both take part. A cross-section is for direct capture by many phonons alone, into one final structure, and is the coefficient over √(3kT/m), with the density-of-states mass. It leaves out capture through excited or hydrogen-like states, other vibrations, Auger capture and light, so a real one can be far larger. The carrier is taken to be in its band, though many oxides trap holes by themselves. A host's atom between the sites, with an empty site beside it, has sometimes just swung aside by about 1 Å, with its bonds whole. A small v is a vacancy.", "notes_with_values_in_HSE06_unless_they_name_another_method": ["Some of these results are doubtful; see the notes after them."], "band_gap_eV": {"HSE06": 5.59, "DD-r²SCAN": 6.65, "HISS": 6.62, "r²SCAN": 4.91}, "level_above_valence_band_eV": {"HSE06": 2.79, "DD-r²SCAN": 3.18, "HISS": 3.22, "r²SCAN": 2.14}, "distance_between_the_minima_u½Å": {"HSE06": 1.38, "DD-r²SCAN": 1.39, "HISS": 1.39, "r²SCAN": 1.39}, "longest_move_of_an_atom_Å": {"HSE06": 0.25, "DD-r²SCAN": 0.25, "HISS": 0.25, "r²SCAN": 0.25}, "part_of_each_relaxation_energy_from_ions_beyond_the_cell_eV": 0.2, "states": [{"charge": 2, "net_spin_μB": 0, "structure_in_HSE06": "One C lies between the sites, with 3 N at 1.37 to 1.43 Å and 2 Al at 2.30 Å. A 4-fold site of N is empty, 2.41 Å from the C. The two empty sites are 1.89 Å apart. Of the host's other atoms, these have drawn together: Al–N from 3.08 to 2.23 Å. Of the host's other atoms, these have drawn apart: Al–N from 1.90 to 3.32 Å.", "relaxation_energy_eV": {"HSE06": 1.18, "DD-r²SCAN": 1.26, "HISS": 1.32, "r²SCAN": 1.08}, "phonon_energy_meV": {"HSE06": 72, "DD-r²SCAN": 74, "HISS": 75, "r²SCAN": 70}, "Huang_Rhys_factor": {"HSE06": 15.0, "DD-r²SCAN": 16.0, "HISS": 17.0, "r²SCAN": 14.0}}, {"charge": 1, "net_spin_μB": 1, "structure_in_HSE06": "One C lies 0.98 Å from a 4-fold site of Al, with 3 N at 1.48 to 1.51 Å and 2 Al at 2.36 Å. A 4-fold site of N is empty, 2.18 Å from the C. Of the host's other atoms, these have drawn apart: Al–N from 1.90 to 3.23 Å.", "relaxation_energy_eV": {"HSE06": 1.12, "DD-r²SCAN": 1.22, "HISS": 1.24, "r²SCAN": 1.11}, "phonon_energy_meV": {"HSE06": 68, "DD-r²SCAN": 70, "HISS": 71, "r²SCAN": 66}, "Huang_Rhys_factor": {"HSE06": 15.0, "DD-r²SCAN": 16.0, "HISS": 16.0, "r²SCAN": 16.0}}], "electron_capture": {"reaction": "C_N–v_Al(+2) + e⁻ → C_N–v_Al(+1)", "centre": "attractive", "energy_released_eV": {"HSE06": 2.8, "DD-r²SCAN": 3.47, "HISS": 3.4, "r²SCAN": 2.76}, "barrier_on_the_curves_eV": {"DD-r²SCAN": "not found, as the level stops moving", "HISS": "not found, as too few points count"}, "Marcus's_barrier_eV": {"HSE06": 0.59, "DD-r²SCAN": 1.0, "HISS": 0.88, "r²SCAN": 0.63}, "emitted_light_eV": {"HSE06": 1.68, "DD-r²SCAN": 2.24, "HISS": 2.16, "r²SCAN": 1.65}, "its_width_at_0_K_eV": {"HSE06": 0.59, "DD-r²SCAN": 0.62, "HISS": 0.63, "r²SCAN": 0.59}, "absorbed_light_that_frees_the_carrier_eV": {"HSE06": 3.98, "DD-r²SCAN": 4.73, "HISS": 4.72, "r²SCAN": 3.84}, "doubts_on_the_cross_section": "An attractive centre often captures much faster through its hydrogen-like states.", "direct_multiphonon_cross_section_at_300_K_cm²": {"HSE06": 1.1e-20, "r²SCAN": 2.3e-20}, "in_HSE06": {"coupling_eV_per_u½Å": 0.038, "coupling_taken_at": "C_N–v_Al(+1)", "Sommerfeld_factor_at_300_K": 22.0, "coefficient_at_300_K_cm³_per_s": 2.3e-13, "cross_section_cm²": {"150 K": 1.5e-20, "450 K": 1.6e-20}, "its_activation_energy_near_300_K_eV": 0.01}}, "hole_capture": {"reaction": "C_N–v_Al(+1) + h⁺ → C_N–v_Al(+2)", "centre": "repulsive", "energy_released_eV": {"HSE06": 2.79, "DD-r²SCAN": 3.18, "HISS": 3.22, "r²SCAN": 2.14}, "Marcus's_barrier_eV": {"HSE06": 0.59, "DD-r²SCAN": 0.76, "HISS": 0.74, "r²SCAN": 0.25}, "emitted_light_eV": {"HSE06": 1.61, "DD-r²SCAN": 1.92, "HISS": 1.9, "r²SCAN": 1.06}, "its_width_at_0_K_eV": {"HSE06": 0.62, "DD-r²SCAN": 0.64, "HISS": 0.67, "r²SCAN": 0.57}, "absorbed_light_that_frees_the_carrier_eV": {"HSE06": 3.91, "DD-r²SCAN": 4.4, "HISS": 4.45, "r²SCAN": 3.26}, "direct_multiphonon_cross_section_at_300_K_cm²": {"HSE06": 1.5e-23, "DD-r²SCAN": "under 1e-24", "HISS": "under 1e-24", "r²SCAN": 7.7e-21}, "in_HSE06": {"coupling_eV_per_u½Å": 0.039, "coupling_taken_at": "C_N–v_Al(+2)", "Sommerfeld_factor_at_300_K": 0.0011, "coefficient_at_300_K_cm³_per_s": 1.4e-16, "cross_section_cm²": {"150 K": 1.2e-24, "450 K": 9.3e-23}, "its_activation_energy_near_300_K_eV": 0.1}}, "agreement_between_methods": {"the_level_lies": {"in the gap's lower half": "HSE06, DD-r²SCAN, HISS and r²SCAN"}, "the_lower_barrier_on_the_curves_is": {"the hole's": "HSE06 and r²SCAN"}, "the_electron's_capture_is": {"inverted": "HSE06, DD-r²SCAN, HISS and r²SCAN"}, "the_hole's_capture_is": {"inverted": "HSE06, DD-r²SCAN, HISS and r²SCAN"}, "range_of_λ_among_the_hybrids_as_percent_of_its_mean": 10}, "atoms_in_HSE06": {"orbital_that_takes_the_carrier": "By Löwdin's projections at x = 0.5 and one k-point, which can make like atoms differ, it has 52% on C1 (mostly p), 9% on N1 (mostly p), 9% on N2 (mostly p) and 5% on N3 (mostly p), and 1% on the half of the atoms that is furthest from the defect.", "bonds_and_near_distances_that_change_most_Å_from_+2_to_+1": ["N2–Al7 2.142 → 2.008", "Al6–N1 2.137 → 2.005", "N1–C1 1.369 → 1.476", "N2–C1 1.370 → 1.476", "Al8–N5 2.235 → 2.321", "N3–C1 1.432 → 1.512"], "columns": "atom | place at x = 0, in Å from the defect's middle | move to x = 1, in Å | moments at x = 0 and 1, in μB", "nearest_atoms": ["C1 | -0.85 0.49 -0.49 | 0.19 -0.11 0.12 | 0.00 0.52", "N1 | -0.56 1.77 -0.10 | 0.05 0.06 0.02 | 0.00 0.08", "N2 | -1.80 -0.41 -0.10 | -0.02 -0.07 0.02 | 0.00 0.08", "N3 | -0.34 0.20 -1.80 | 0.02 -0.01 -0.03 | 0.00 0.06", "Al1 | 1.34 -0.77 -1.76 | -0.02 0.01 -0.02 | 0.00 0.03", "Al2 | 1.27 -2.46 0.54 | 0.01 0.01 -0.01 | 0.00 0.01", "Al3 | 2.77 0.13 0.55 | -0.01 -0.01 -0.01 | 0.00 0.01", "N4 | -0.35 0.20 2.65 | 0.00 0.00 0.04 | 0.00 0.01", "Al4 | -0.34 2.10 -2.06 | -0.03 -0.03 0.06 | 0.00 0.02", "Al5 | -1.98 -0.76 -2.06 | 0.01 0.04 0.06 | 0.00 0.02", "Al7 | -1.83 -2.44 0.57 | 0.01 0.06 -0.01 | 0.00 0.01", "Al8 | -0.34 0.20 -5.13 | 0.00 0.00 0.06 | 0.00 0.01", "N5 | -0.35 0.20 -7.36 | 0.00 0.00 -0.03 | 0.00 0.00"]}, "curves_in_HSE06": {"columns": "x | Q in u½Å | the cell's energy in eV above its own minimum, of C_N–v_Al(+2) | of C_N–v_Al(+1). Brackets mark a point that the curve leaves out, as one charge's electrons are changing their state there or before it, and a dash one that wasn't obtained.", "points": ["-1.47 | -2.02 | 2.587 | (4.329)", "-1.07 | -1.48 | 1.394 | 3.136", "-0.70 | -0.97 | 0.602 | 2.239", "-0.35 | -0.49 | 0.149 | 1.530", "0.00 | 0.00 | 0.000 | 0.916", "0.25 | 0.34 | 0.072 | 0.544", "0.50 | 0.69 | 0.276 | 0.252", "0.75 | 1.03 | 0.589 | 0.065", "1.00 | 1.38 | 0.984 | 0.000", "1.37 | 1.89 | 1.668 | 0.143", "1.76 | 2.42 | 2.485 | 0.586", "2.19 | 3.02 | 3.514 | 1.364", "2.70 | 3.72 | (4.943) | 2.569"]}, "host_crystal": {"primitive_cell_Å": ["3.1071 0.0000 0.0000", "-1.5536 2.6908 0.0000", "0.0000 0.0000 4.9789"], "supercell_matrix": [[-4, 0, 0], [1, -2, 2], [2, 5, 0]], "nearest_image_Å": 12.4, "means_over_directions_in_r²SCAN": {"optical_permittivity": 4.24, "static_permittivity": 8.23, "mean_longitudinal_optical_phonon_meV": 113}, "masses_of_one_band_and_valley_in_HSE06": {"electron": {"density_of_states": 0.3, "harmonic_mean": 0.3}, "hole": {"density_of_states": 1.6, "harmonic_mean": 0.64}}}, "notes_on_the_results": {"notes_with_values_in_HSE06_unless_they_name_another_method": ["In C_N–v_Al(+2), C has left its site.", "The search for starts, in HSE06 or r²SCAN, met a state well under its own lowest C_N–v_Al(+2), at this charge or another, in which the host had rearranged further or another defect had formed. That state wasn't taken as a start.", "The search for starts, in HSE06 or r²SCAN, met a state well under its own lowest C_N–v_Al(+1), at this charge or another, in which the host had rearranged further or another defect had formed. That state wasn't taken as a start.", "In C_N–v_Al(+1) an atom has taken another's site.", "In HSE06, DD-r²SCAN, HISS and r²SCAN the charge correction of C_N–v_Al(+2) is large or fits poorly, so the level is less sure.", "In DD-r²SCAN the level stops moving along the line before it reaches the conduction band. An excited state, which an extended curve may follow, or other motions could still take it there, so this doesn't show that electrons are captured slowly."]}, "run_times": ["HSE06 relaxation and search for lower electronic states in our DFT code, 3 runs (159 atoms): 15 to 23 s each on one H100.", "HSE06 in our DFT code: both charges' relaxations, the points of both curves, and the searches for lower electronic states (159 atoms): 110 s on one H100.", "HSE06 relaxation of the perfect supercell, and band edges in the primitive cell, in our DFT code (160 atoms): 16 s on one H200.", "HSE06 electron–phonon couplings with the band edges in our DFT code (159 atoms): 87 s on one H100.", "DD-r²SCAN in our DFT code: both charges' relaxations, the points of both curves, and the searches for lower electronic states (159 atoms): 136 s on one H100.", "DD-r²SCAN relaxation of the perfect supercell, and band edges in the primitive cell, in our DFT code (160 atoms): 17 s on one H200.", "HISS in our DFT code: both charges' relaxations, the points of both curves, and the searches for lower electronic states (159 atoms): 172 s on one H100.", "HISS relaxation of the perfect supercell, and band edges in the primitive cell, in our DFT code (160 atoms): 34 s on one H200.", "r²SCAN in our DFT code: both charges' relaxations, the points of both curves, and the searches for lower electronic states (159 atoms): 462 s on 32 vCPUs (AMD EPYC 9755).", "r²SCAN relaxation of the perfect supercell, and band edges in the primitive cell, in our DFT code (160 atoms): 12 s on one H200."]}